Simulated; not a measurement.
{"formula": "La3Ni4Ge4", "space_group": "Immm", "property": "orbital make-up of the electronic states", "method": {"name": "r²SCAN, with Löwdin's projections of the states", "program": "our DFT code", "known_error": "In our tests on 61 crystals, our DFT code and VASP agreed within 0.05 eV on a centre and 1 point on a share nine times in ten, but another choice of orbitals often changes a share by 10 to 60% of itself, and typically moves a centre by 0.1 eV, or by 0.3 for an early metal's d and 0.7 for a metal's p."}, "notes": ["Our DFT code projects the states on free atoms' orbitals, made orthogonal by Löwdin's method, and our own script averages over energy, so counts and shares are approximate.", "A shell's centre is the mean energy of the middle 80% of its filled states, over all its element's atoms, and its marks are the means around their 10% and 90% points. Its count includes its share of the bonds, so a formally empty shell has one too.", "Energies are from the Fermi level, and states are counted down to −12 eV, or −17 for La 5d, Ge 4s and Ge 4p. A shell may have gaps between its marks, so its centre is a mean and needn't be a level. Weight in a distant band can pull a mark far out, and the centre too.", "Densities of states are of both spins, and are converged to about 5%, except beside narrow peaks and in dips. Those at the Fermi level are averaged over about 0.1 eV, so beside a steep edge they take in its tail.", "The rest of the states lies in shells that aren't named, such as most elements' outer s, or in no orbital, as between the atoms. Most metals' empty p shells aren't projected on, so their neighbours' counts and shares take in part of that weight.", "The d shell of La is wide enough to take in part of the neighbours' states, so its weight in the filled states and at the Fermi level can be too high.", "The f shell of La is empty in the free atom, so its count is mixed in from other states, and its weight in the filled states and at the Fermi level depends much on the projection."], "values": {"filled_shells": {"La 5d": {"electrons_per_atom": 2.2, "centre_eV": -2.46, "lower_mark_eV": -7.7, "upper_mark_eV": -0.3}, "La 4f": {"electrons_per_atom": 0.2, "centre_eV": -1.6, "lower_mark_eV": -4.6, "upper_mark_eV": -0.2}, "Ni 3d": {"electrons_per_atom": 8.9, "centre_eV": -1.78, "lower_mark_eV": -3.0, "upper_mark_eV": -0.8}, "Ge 4s": {"electrons_per_atom": 1.4, "centre_eV": -8.72, "lower_mark_eV": -9.8, "upper_mark_eV": -5.3}, "Ge 4p": {"electrons_per_atom": 3.1, "centre_eV": -2.73, "lower_mark_eV": -5.8, "upper_mark_eV": -0.5}}, "states_at_the_fermi_level_per_eV_per_atom": 0.76, "mean_states_per_eV_per_atom_in_ranges_from_the_fermi_level": {"−1.5 to 0 eV": 1.07, "−0.3 to 0 eV": 0.89, "0 to 0.3 eV": 0.64, "0 to 1.5 eV": 0.49}, "shares_at_the_fermi_level_percent": {"Ni 3d": 36, "La 5d": 28, "Ge 4p": 26, "La 4f": 3, "Ge 4s": 1, "the rest": 6}, "states_at_the_fermi_level_per_eV_per_atom_of_its_element": {"La 5d": 0.78, "La 4f": 0.082, "Ni 3d": 0.75, "Ge 4s": 0.021, "Ge 4p": 0.53}}, "structure": {"cell": {"a": 4.232, "b": 4.197, "c": 23.947}, "sites": [["La", "2a", 0, 0, 0], ["La", "4j", 0.5, 0, 0.3489], ["Ni", "4i", 0, 0, 0.2483], ["Ni", "4j", 0.5, 0, 0.0998], ["Ge", "4i", 0, 0, 0.4461], ["Ge", "4j", 0.5, 0, 0.2005]], "relaxed_in": "r²SCAN", "starting_structure": "a calculated one from the Open Quantum Materials Database"}, "ground_state": {"method": "r²SCAN", "program": "our DFT code", "energy_above_hull_meV_per_atom": 0, "magnetic_order": "none"}, "notes_on_the_results": {"notes": ["Within 1.5 eV of the Fermi level the density of states, per eV and atom and averaged over about 0.1 eV, is highest (3.09) at the lower end of that range. Within 1.5 eV of the Fermi level it is lowest (0.28) at the upper end of that range."]}, "run_times": {"this_property": ["Our DFT code, r²SCAN single point with density of states (11 atoms, 9×9×9 k-mesh, 16×16×16 k-mesh for the density of states): 1.7 min on 16 vCPUs (Intel Xeon)."]}}